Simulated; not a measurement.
{"formula": "C12H7BrCl2O3S", "space_group": "P-1", "property": "Bader charges", "method": {"name": "r²SCAN+rVV10, with Bader's analysis of the density", "program": "our DFT code", "known_error": "In our tests on over 100 crystals, our DFT code's and VASP's mean charges of an element differed by 0.01 e in the median, and by about 0.3 e at most, in perchlorates, where our DFT code's match a calculation with all the electrons."}, "notes": ["Sites are numbered by element in the order of the structure's list, and are given only where an element's atoms differ by 0.05 e or more.", "A Bader charge is not an oxidation state: in a salt it's usually smaller, and in an alloy it also counts how the atoms share the space.", "Our own script averages the atoms' charges, and gives any maximum of the density on a bond between two like atoms of a non-metal or metalloid to those atoms.", "The remaining notes are on the crystal's structure and ground state.", "In a crystal of molecules, the gap in r²SCAN+rVV10 was typically 35 to 45% narrower than by G₀W₀ in our tests."], "structure": {"cell": {"a": 7.178, "b": 8.354, "c": 10.984, "alpha": 95.35, "beta": 98.42, "gamma": 95.88}, "sites": [["C", "2i", 0.0009, 0.2246, 0.4715], ["C", "2i", 0.0283, 0.0937, 0.2729], ["C", "2i", 0.0813, 0.8329, 0.6491], ["C", "2i", 0.1884, 0.2086, 0.5172], ["C", "2i", 0.2166, 0.0786, 0.3181], ["C", "2i", 0.2294, 0.4611, 0.9575], ["C", "2i", 0.2296, 0.3028, 0.906], ["C", "2i", 0.2977, 0.135, 0.4395], ["C", "2i", 0.3064, 0.5123, 0.08], ["C", "2i", 0.3109, 0.1936, 0.9789], ["C", "2i", 0.3845, 0.4012, 0.1523], ["C", "2i", 0.3871, 0.2422, 0.1018], ["H", "2i", 0.0308, 0.9511, 0.8221], ["H", "2i", 0.1683, 0.2661, 0.8102], ["H", "2i", 0.2278, 0.8199, 0.6822], ["H", "2i", 0.2499, 0.2528, 0.6117], ["H", "2i", 0.305, 0.6362, 0.1182], ["H", "2i", 0.3176, 0.0702, 0.9413], ["H", "2i", 0.4444, 0.1227, 0.4736], ["O", "2i", 0.2305, 0.9009, 0.1134], ["O", "2i", 0.4786, 0.1368, 0.1741], ["O", "2i", 0.4972, 0.9083, 0.2873], ["S", "2i", 0.3534, 0.9858, 0.2192], ["Br", "2i", 0.1483, 0.6705, 0.4246], ["Cl", "2i", 0.1343, 0.5998, 0.8663], ["Cl", "2i", 0.4839, 0.4619, 0.3045]], "relaxed_in": "r²SCAN+rVV10", "starting_structure": "a measured one from the Crystallography Open Database"}, "values": {"mean_charges_e": {"C": 0.04, "H": 0.11, "O": -1.32, "S": 3.2, "Br": -0.05, "Cl": -0.22}, "charges_of_unlike_sites_e": {"C1": -0.11, "C2": -0.01, "C3": 0.03, "C4": 0.04, "C5": -0.2, "C6": 0.06, "C7": 0.04, "C8": 0.01, "C9": 0.07, "C10": 0.02, "C11": 0.09, "C12": 0.48, "O1": -1.37, "O2": -1.23, "O3": -1.37}, "mean_basin_volumes_Å3": {"C": 10.4, "H": 6.2, "O": 16.9, "S": 5.6, "Br": 37.0, "Cl": 29.6}}, "ground_state": {"method": "r²SCAN+rVV10", "program": "our DFT code", "energy_above_hull_meV_per_atom": 291, "magnetic_order": "none"}, "run_times": {"this_property": ["Our DFT code, r²SCAN+rVV10 single point with Bader charges (52 atoms, 72 k-points): 36 s on 16 vCPUs (AMD EPYC)."]}}